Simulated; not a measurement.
{"formula": "LaYRh2B2N2", "space_group": "P4mm", "property": "orbital make-up of the electronic states", "method": {"name": "r²SCAN, with Löwdin's projections of the states", "program": "our DFT code", "known_error": "In our tests on 61 crystals, our DFT code and VASP agreed within 0.05 eV on a centre and 1 point on a share nine times in ten, but another choice of orbitals often changes a share by 10 to 60% of itself, and typically moves a centre by 0.1 eV, or by 0.3 for an early metal's d and 0.7 for a metal's p."}, "notes": ["Our DFT code projects the states on free atoms' orbitals, made orthogonal by Löwdin's method, and our own script averages over energy, so counts and shares are approximate.", "A shell's centre is the mean energy of the middle 80% of its filled states, over all its element's atoms, and its marks are the means around their 10% and 90% points. Its count includes its share of the bonds, so a formally empty shell has one too.", "What a shell has below the lowest energy that is counted, as in the 2s bands of N, O and F, is left out, so its count can be short.", "Energies are from the Fermi level, and states are counted down to −12 eV. A shell may have gaps between its marks, so its centre is a mean and needn't be a level. Weight in a distant band can pull a mark far out, and the centre too.", "Densities of states are of both spins, and are converged to about 5%, except beside narrow peaks and in dips. Those at the Fermi level are averaged over about 0.1 eV, so beside a steep edge they take in its tail.", "The rest of the states lies in shells that aren't named, such as most elements' outer s, or in no orbital, as between the atoms. Most metals' empty p shells aren't projected on, so their neighbours' counts and shares take in part of that weight.", "The d shells of La and Y are wide enough to take in part of the neighbours' states, so their weight in the filled states and at the Fermi level can be too high.", "The f shell of La is empty in the free atom, so its count is mixed in from other states, and its weight in the filled states and at the Fermi level depends much on the projection."], "structure": {"cell": {"a": 3.804, "c": 7.407}, "sites": [["La", "1a", 0, 0, 0], ["Y", "1b", 0.5, 0.5, 0.34], ["Rh", "2c", 0.5, 0, 0.6683], ["B", "1a", 0, 0, 0.5249], ["B", "1b", 0.5, 0.5, 0.822], ["N", "1a", 0, 0, 0.3272], ["N", "1b", 0.5, 0.5, 0.0223]], "relaxed_in": "r²SCAN", "starting_structure": "a calculated one from the Open Quantum Materials Database"}, "values": {"filled_shells": {"La 5d": {"electrons_per_atom": 1.6, "centre_eV": -3.75, "lower_mark_eV": -7.0, "upper_mark_eV": -1.0}, "La 4f": {"electrons_per_atom": 0.2, "centre_eV": -2.91, "lower_mark_eV": -6.1, "upper_mark_eV": -1.0}, "Y 4d": {"electrons_per_atom": 1.5, "centre_eV": -3.5, "lower_mark_eV": -6.6, "upper_mark_eV": -0.8}, "Rh 4d": {"electrons_per_atom": 8.2, "centre_eV": -3.1, "lower_mark_eV": -6.0, "upper_mark_eV": -1.3}, "B 2p": {"electrons_per_atom": 2.1, "centre_eV": -4.72, "lower_mark_eV": -6.6, "upper_mark_eV": -1.3}, "N 2p": {"electrons_per_atom": 4.0, "centre_eV": -4.23, "lower_mark_eV": -6.7, "upper_mark_eV": -2.0}}, "states_at_the_fermi_level_per_eV_per_atom": 0.21, "mean_states_per_eV_per_atom_in_ranges_from_the_fermi_level": {"−1.5 to 0 eV": 0.29, "−0.3 to 0 eV": 0.21, "0 to 0.3 eV": 0.2, "0 to 1.5 eV": 0.29}, "shares_at_the_fermi_level_percent": {"B 2p": 25, "Rh 4d": 19, "Y 4d": 18, "La 5d": 15, "N 2p": 8, "La 4f": 2, "the rest": 12}, "states_at_the_fermi_level_per_eV_per_atom_of_its_element": {"La 5d": 0.26, "La 4f": 0.04, "Y 4d": 0.31, "Rh 4d": 0.16, "B 2p": 0.21, "N 2p": 0.07}}, "ground_state": {"method": "r²SCAN", "program": "our DFT code", "energy_above_hull_meV_per_atom": 34, "magnetic_order": "none"}, "notes_on_the_results": {"notes": ["Within 1.5 eV of the Fermi level the density of states, per eV and atom and averaged over about 0.1 eV, is highest (0.60) at the lower end of that range. Within 1.5 eV of the Fermi level it is lowest (0.18) at +0.35 eV."]}, "run_times": {"this_property": ["Our DFT code, r²SCAN single point with density of states (8 atoms, 405 k-points, 2,601-point k-mesh for the density of states): 56 s on 4 vCPUs (AMD EPYC)."]}}